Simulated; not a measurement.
{"formula": "RbSeF6", "space_group": "R-3m", "property": "magnetic ground state among collinear orders", "method": {"name": "r²SCAN", "program": "dft", "known_error": "On insulators without a U in our tests, it told rightly whether a magnet has a net moment or is an antiferromagnet in 124 of 135, missed measured ordered moments by 0.4 μB on average, and gave an order to 9 of 22 that really have none. Its competing phases and elements may have used any of our builds. Put on one zero, their energies agreed within 0.13 meV per atom in nine of ten, but about one magnetic run in fifty ended in another state."}, "notes": ["The moments are spins alone, and a site's is that within a sphere whose radius is about 0.4 of its atom's shortest bond."], "caution": "Some of these results are doubtful; see the notes after them.", "structure": {"cell": {"a": 7.691, "c": 7.534}, "sites": [["Rb", "3a", 0, 0, 0], ["Se", "3b", 0, 0, 0.5], ["F", "18h", 0.111, 0.889, 0.6426]], "relaxed_in": "r²SCAN", "starting_structure": "a calculated one from the Alexandria database"}, "values": {"magnetic_order": "antiferromagnetic", "kind_of_order_is_decided_in_this_method": false, "net_moment_μB_per_formula_unit": 0.0, "site_moments_μB": {"Se": [0.16, -0.16], "F": [0.12, -0.12]}, "list_of_orders": [{"order": "the ground state's order (spins opposed in half of the Se–Se pairs at 5.10 Å)", "energy_meV_per_magnetic_atom": -0.9}, {"order": "spins opposed in 2/3 of the Se–Se pairs at 5.10 Å", "energy_meV_per_magnetic_atom": -0.8}, {"order": "spins opposed in all of the Se–Se pairs at 5.10 Å", "energy_meV_per_magnetic_atom": -0.6}, {"order": "spins opposed in 1/3 of the Se–Se pairs at 5.10 Å", "energy_meV_per_magnetic_atom": -0.6}, {"order": "parallel spins", "energy_meV_per_magnetic_atom": 0}]}, "ground_state": {"method": "r²SCAN", "program": "dft", "energy_above_hull_meV_per_atom": 37}, "notes_on_the_results": {"notes": ["By their coarse meshes of k-points, the list's energies can be several meV off.", "The magnetic order is undecided, since the lowest states are too close to rank with confidence. One of them has a net moment of 1.0 μB per formula unit, and the values are for another. Spins are parallel out to 2.61 Å, and opposed in half of the F–F pairs at 2.98 Å and in all at 3.23 Å.", "This is the lowest state found from six collinear starts. The list's distances and energies, per Se or F atom, are from rougher runs with fewer k-points, on the structure relaxed from parallel spins. With the full k-points, and relaxed only where that promised a gain, this state lies 0.9 meV per Se or F atom below parallel spins. Relaxing this order promised next to no gain, so its structure is the one to which the parallel start relaxed. The gap depends on the order: in r²SCAN and on the same k-points, another state, with a net moment of 1.0 μB per formula unit, has a gap that is 0.37 eV narrower. The list leaves out the state without moments, which lies at +25.", "Where a spin is spread over several atoms, as here, the gap in r²SCAN was typically about half of HSE06's in our tests."]}}